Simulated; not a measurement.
{"formula": "Nb2Co3Ga", "space_group": "P6_3/mmc", "property": "optical response and colour of a metal", "method": {"name": "r²SCAN", "program": "dft", "known_error": "In our tests on 21 metals, its reflectance near 633 nm missed the measured one by 4 percentage points in the median, but by 19 to 28 in copper, TiN and AuAl₂, and in an earlier test by 38 in VN."}, "notes": ["The spectrum is that of independent particles, without local fields or spin–orbit coupling. The free electrons' damping isn't calculated, but taken as 0.1 eV. The transitions between bands are smeared by 0.1 eV, and their lifetimes, which would smooth peaks and dips, are left out.", "A reflectance is a flat surface's at normal incidence, and the colour is that of its mirror reflection in daylight. They and ε are means over polarisations. The film is free-standing and has that mean ε, and the sunlight is AM1.5G. The sphere is far smaller than the wavelength, and a value for a range is a mean over photon energy.", "These are the figures of the magnetic order that is given, and can change much with that order. The plasma energy and colour can be far off if the moments are false.", "The lowest plasmon is taken as the first energy at which ε₁ rises through zero with an ε₂ under 2, or under 5 if that zero is sharp. The strongest peak of energy loss can lie far higher. Over 8 eV ε₁ often grazes zero, so the plasmon can be many eV wide, and another zero could have counted. Its energy hasn't been tested against measurement.", "The remaining notes are on the crystal's structure and ground state.", "r²SCAN puts the magnetic metals Cr, Fe and Co too low in energy beside many of their compounds, so one that has been made can seem unstable, most of all where that element is among its competing phases.", "r²SCAN can give a metal moments that are too large, or that the real one lacks, and can choose the wrong order."], "values": {"unscreened_plasma_energy_of_free_electrons_eV": 2.87, "least_unscreened_plasma_energy_over_polarisations_eV": 2.41, "polarisation_of_plasmon_and_onset": "along c", "lowest_plasmon_eV": 19.23, "interband_onset_eV": null, "reflectance_percent": {"450 nm": 57, "550 nm": 58, "633 nm": 59, "650 nm": 59}, "permittivity_at_633_nm": {"ε1": -0.3, "ε2": 28}, "interband_ε2": {"0.5 eV": 88, "0.75 eV": 50, "1 eV": 45, "1.25 eV": 44, "1.5 eV": 36, "2 eV": 27, "3 eV": 17, "5 eV": 8.6}, "plasmonic_quality_−ε1/ε2_at_633_nm": 0.01, "colour_CIELAB": {"L*": 81, "a*": 0, "b*": 2, "C*": 2}, "sunlight_absorbed_by_an_opaque_piece_percent": 39, "daylight_through_a_10_nm_film_percent": 17, "width_of_hyperbolic_range_eV": 0.0, "absorption_of_a_small_sphere_in_water_um2_per_um3": {"400 to 700 nm": 12, "700 to 1350 nm": 3.7}, "mean_interband_ε2_from_800_to_2500_nm": 50}, "structure": {"cell": {"a": 4.833, "c": 8.137}, "sites": [["Nb", "4f", "1/3", "2/3", 0.0695], ["Co", "6h", 0.8275, 0.655, 0.25], ["Ga", "2a", 0, 0, 0]], "relaxed_in": "r²SCAN", "starting_structure": "a calculated one from the Materials Project"}, "ground_state": {"method": "r²SCAN", "program": "dft", "energy_above_hull_meV_per_atom": 55, "magnetic_order": "ferromagnetic"}, "notes_on_the_results": {"notes": ["The free electrons' plasma energy is 2.87 eV (2.4 across c and 3.6 along c). The plasmon is given for light polarised along c, where the crystal conducts best. That polarisation's ε₁ first rises through zero at 0.96 eV, but with an ε₂ of 45 that is too damped to count as a plasmon. The lowest zero that is sharp, or has little loss, is the plasmon at 19.23 eV.", "For light polarised along c, the ε₂ of the transitions between bands is already over 1 at 0.3 eV, the lowest energy that is looked at, so no onset is given. A clear window, in which it stays under 1 just above the plasmon, is looked for only where the plasmon lies under 5 eV.", "At 633 nm, by axis, ε is 0.46 + 30i across c and −1.8 + 24i along c. Depending on the polarisation, it reflects 60% across c and 58% along c, a contrast of 2 points.", "The absorption of a small sphere of it in water has no strong, clear peak between 0.5 and 5 eV, but rises to 61 μm² per μm³ by 5 eV. The sphere's plasmon needs ε₁ near −3.5 and a small ε₂.", "From 1.02 eV to 2.00 eV, ε₁ is negative for one polarisation and positive for another, and that is the widest of several such stretches. But to count as hyperbolic it has to be larger in size than ε₂ in both, and no such range is 0.05 eV wide. Within that stretch it comes nearest at 1.31 eV, where ε is 4.1 + 45i across c and −3.3 + 38i along c."]}, "run_times": {"this_property": ["r²SCAN single point with independent-particle optics (12 atoms, 600 k-points, 202 bands, k·p interpolation between the k-points, spin-polarised): 87 s on 16 vCPUs (Intel Xeon)."]}}